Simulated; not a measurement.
{"film": "amorphous In–Ga–Zn oxide (In:Ga:Zn = 1:3:2)", "defect": "one added H", "method": "Plane-wave PAW DFT in VASP 6.6.1, with the potentials In_d, Ga_d_GW, Zn, O and H, at 450 eV, in a periodic amorphous cell of about 72 metal atoms, made self-consistent at the one k-point (¼, ¼, ¼). Each run begins with a rough one in PBEsol, which in a charged cell gives a BRMIX warning, as it starts from neutral atoms. Every run is a single point at a structure that r²SCAN relaxed in our DFT code, in a cell that a learned potential had quenched. A defect's structure is a minimum from a search about one site. It needn't be the lowest there, nor its charge the stable one. The cell has one defect for about 100 O, and a uniform background cancels any charge. Its O are matched to the perfect film's by the least movement, which also names any vacant site, and a distance from the defect is from the nearest of that site and its H. r²SCAN and LAK are meta-GGAs, and HSE06 is a screened hybrid. A shift is a core electron's binding energy, as XPS sees it, less its element's mean in the perfect cell. An initial-state shift has no hole, and is that of the depth of r²SCAN's 1s level, for the metals too. A shift with the hole comes from the cost in total energy of taking an electron from one atom's O 1s, In 3d, Ga 2p or Zn 2p shell and out of the cell, while the valence electrons relax, without spin, and the atoms and the other core electrons are held. That cost less the 1s level's depth is set against its mean over eight O, or two atoms of that metal, drawn at random from the perfect cell, and the difference is added to the initial-state shift. A defect's cell is aligned with the perfect one on the levels of the half of the atoms that lie furthest from the defect. The atoms described are any hydroxyl's O, the nearest metal to any H on metal and, where electrons are trapped, the nearby metal or pair of metals whose spheres gain most s electrons in r²SCAN. Beside an H, those must also match the metals that hold the electrons in our DFT code. If that leaves no O or no metal, the most changed one is added, which is that within 4 Å whose 1s level the defect moves most, up or down. In, Ga and Zn count as bonded to O within 2.65, 2.35 and 2.5 Å, and to H within 2.45, 2.2 and 2.25, and H to O within 1.3.", "film's_making": "The film is modelled by 8 cubic, periodic and stoichiometric cells of 168 atoms, with no surface and no hydrogen of their own. A learned potential cooled each from a melt, at 10 K/ps from 1,900 to 700 K, at no pressure. r²SCAN relaxed the cells to zero pressure, though a cube keeps a shear stress of about 1 GPa, and aged them: it put a vacancy (neutral, and +2) or a proton at each O, or a hydride beside each metal atom, relaxed, undid that and relaxed again, and kept any form that was over 0.04 eV lower with no O–O or metal–metal bond. A wider search can still find lower ones. A sputtered or ALD film isn't made so, and its structure may differ.", "known_errors": "An initial-state shift can have the wrong sign beside a defect: in our first 450 or so defects, r²SCAN's hole added 0.4 to 1.0 eV at a hydroxyl, and took 0.3 to 1.0 eV from a metal with trapped electrons, 0.2 ± 0.1 from a hydride's metal and 0.1 ± 0.2 from an O beside a vacancy. Beside a charged defect that was alone, with no free carriers, the shifts would be roughly 0.2 eV higher for each positive charge and lower for each negative one, which can be 100% of them, and that isn't added. The few drawn atoms leave the zero of the shifts with a hole unsure by about 0.04 eV, or 8% of a shift of 0.5 eV. In five defects' cells, a cutoff of 600 eV or four k-points moved r²SCAN's shifts by at most 0.01 eV, or 2% of their mean size. Between gases, such shifts were within about 5% of those of PySCF with all electrons, though each metal had only two or three gases. No larger cell was tried, and no second code has repeated a film.", "lab_check": "Against hydroxyls' measured O 1s shifts in eight crystalline hydroxides and oxyhydroxides, r²SCAN's were 14% (0.16 eV) off on average, mostly too small, which passes our bar of 25%. LAK's and HSE06's were 12% off. In amorphous InGaZnO₄, ZnGa₂O₄ and ZnAl₂O₄, seven separations of O 1s from a metal's line, less the same in that metal's own oxide, were 92% (0.23 eV) off in r²SCAN, which misses that bar, though the sources themselves scatter by 0.1 to 0.3 eV. The shifts of metal–metal bonds in GaSe and InSe had the right sign and were 33% too small, but are too few for a test. No shift at a vacancy or a hydride was checked.", "series": "XPS shifts: added H atoms in amorphous In–Ga–Zn oxide (In:Ga:Zn = 1:3:2)", "cell": {"name": "cell 3, site 156", "atoms_with_no_defect": "In12 Ga36 Zn24 O96", "side_Å": 12.78, "film's_density_g/cm³": 5.48}, "charge": "−1", "hydrogen_is": "a hydroxyl", "atoms_within_4_Å_of_the_defect_or_described_below,_by_their_numbers_in_this_cell,_xyz_in_Å": "H 168: 0.00 0.00 0.00; O 78: 0.31 -0.93 0.02; O 156: -0.83 1.72 -0.33; Ga 39: 0.43 -1.50 1.75; Zn 61: 2.31 -0.42 -0.72; O 120: -1.13 -0.42 -2.41; Ga 32: -1.17 1.34 -2.17; Zn 53: -1.88 -1.69 -1.23; O 140: -0.36 -0.25 2.83; Ga 19: 2.47 1.31 0.90; Ga 13: -2.44 1.59 0.63; O 164: 1.78 -0.16 -2.62; O 121: 1.34 2.86 0.97; Ga 24: 0.29 3.33 -0.47; O 116: -0.88 -3.26 -0.66; O 109: -2.93 0.33 1.90; O 149: -3.48 0.62 -0.60; O 148: 0.29 2.38 -2.72; O 135: 2.31 0.81 2.73; O 79: 2.07 -2.26 2.20; Ga 43: 2.02 1.66 -2.83; Zn 62: 0.18 -1.13 -3.70; O 108: -0.30 -3.11 2.30; Ga 38: 0.74 0.81 3.78", "about_this_form": ["Its H is bonded as at charge +1, and metals nearby trap the two further electrons. Except in Ga-rich films with no In, such forms nearly always lie over their site's form at +1 in HSE06, even with the Fermi level at the conduction edge."], "atoms": [{"line": "O 1s of atom 78", "is": "a hydroxyl's O", "neighbours_(and_how_many_O_each_metal_has)": "Ga at 1.83 Å (4 O), Zn at 2.19 Å (3 O); H at 0.979 Å", "from_the_defect_Å": 0.98, "in_the_perfect_film": "Ga at 1.87 Å (4 O), Ga at 1.88 Å (4 O), Zn at 1.98 Å (4 O)", "moved_from_there_Å": 1.21, "initial-state_shift_in_r²SCAN_eV": 0.66, "of_which_the_change_from_the_perfect_film_eV": 0.4, "shift_with_the_hole_eV": {"r²SCAN": 1.25, "LAK": 1.35, "HSE06": 1.26}}, {"line": "Ga 2p of atom 19", "is": "a metal with a share of the trapped electrons", "neighbours": "O at 1.91, 1.92 and 1.95 Å; nearest metal Zn at 2.37 Å", "from_the_defect_Å": 2.94, "in_the_perfect_film": "O at 1.84, 1.86, 1.87 and 1.87 Å; nearest metal Zn at 2.87 Å", "moved_from_there_Å": 0.38, "s_electrons_gained_in_r²SCAN": 0.16, "initial-state_shift_in_r²SCAN_eV": -0.36, "of_which_the_change_from_the_perfect_film_eV": -0.49, "shift_with_the_hole_eV": {"r²SCAN": -0.82, "LAK": -0.87, "HSE06": -0.91}}, {"line": "Zn 2p of atom 61", "is": "a metal with a share of the trapped electrons", "neighbours": "O at 1.98, 2.04 and 2.19 Å; nearest metal Ga at 2.37 Å", "from_the_defect_Å": 2.45, "in_the_perfect_film": "O at 1.90, 1.96, 1.98 and 2.31 Å; nearest metal Ga at 2.82 Å", "moved_from_there_Å": 0.72, "s_electrons_gained_in_r²SCAN": 0.08, "initial-state_shift_in_r²SCAN_eV": 0.69, "of_which_the_change_from_the_perfect_film_eV": -0.03, "shift_with_the_hole_eV": {"r²SCAN": 0.07, "LAK": 0.04, "HSE06": 0.0}}], "other_atoms_within_4_Å": {"columns": "the atom (and its neighbours), its distance from the defect in Å, its initial-state shift in r²SCAN, and the change in that from the perfect film, in eV", "rows": ["O 156 (Ga3) 1.94 0.51 0.15", "Ga 39 (4 O) 2.34 0.25 -0.19", "O 120 (GaZn2) 2.69 -0.68 0.04", "Ga 32 (4 O) 2.80 -0.18 0.21", "Zn 53 (4 O) 2.81 -0.03 0.01", "O 140 (Ga2Zn) 2.86 0.14 0.30", "Ga 13 (4 O) 2.98 0.08 0.00", "O 164 (GaZn3) 3.17 0.14 0.01", "O 121 (Ga2Zn) 3.31 0.00 -0.36", "Ga 24 (4 O) 3.38 0.43 0.02", "O 116 (Ga2Zn) 3.44 -0.20 -0.26", "O 109 (Ga2Zn) 3.51 -0.15 0.06", "O 149 (Ga3) 3.58 -0.28 -0.03", "O 148 (InGa2) 3.63 0.51 0.34", "O 135 (Ga2Zn) 3.67 -0.20 0.07", "O 79 (Ga3) 3.77 0.20 0.09", "Ga 43 (4 O) 3.86 0.07 0.09", "Zn 62 (5 O, was 4 O) 3.87 -0.29 0.11", "O 108 (InGa2, was InGa3) 3.88 0.33 0.07", "Ga 38 (4 O, was 5 O) 3.94 0.06 0.09"]}, "initial-state_shifts_in_r²SCAN_of_the_cell's_95_O_other_than_a_hydroxyl's": {"mean_change_from_the_perfect_film_of_the_12_within_4_Å_eV": 0.04, "greatest_eV": {"here": 0.88, "at_the_same_sites_in_the_perfect_film": 0.83}, "number_over_+0.8_eV": {"here": 1, "at_the_same_sites_in_the_perfect_film": 1}}, "rough_addition_to_the_shifts_beside_the_defect_if_it_were_alone,_with_no_background_or_free_carriers,_as_a_point_charge_in_the_film's_calculated_static_permittivity_eV": -0.24, "mean_seconds_for_one_hole_on_16_vCPUs,_with_the_last_two_starting_from_r²SCAN's_orbitals": {"the start in PBEsol": 222, "r²SCAN": 371, "LAK": 342, "HSE06": 2453}, "run_times": ["r²SCAN ground state, with core levels and field gradients, in VASP, 2 runs (168 to 169 atoms): 496 to 757 s each on 16 vCPUs (AMD EPYC).", "single points with a core hole in r²SCAN, then LAK, then HSE06, in VASP, 3 runs (169 atoms): 2,224 to 3,997 s each on 16 vCPUs (AMD EPYC, Intel Xeon).", "LAK ground state, with core levels and field gradients, in VASP (169 atoms): 809 s on 16 vCPUs (Intel Xeon).", "HSE06 ground state, with core levels and field gradients, in VASP (169 atoms): 2,267 s on 16 vCPUs (Intel Xeon)."]}